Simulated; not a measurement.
{"formula": "Ba4AgAuO6", "space_group": "Cmcm", "property": "point defect", "of": {"defect": "Ag vacancy"}, "method": {"name": "DD-RSH-CAM supercell at one k-point, with the atoms held where r²SCAN left them after a search in PBEsol, and corrected for its size", "program": "VASP 6.6.1, with our DFT code for the band gap and the permittivities, and pydefect 0.10.1 for the correction"}, "notes": ["Charges from +1 to −1 were calculated, in a supercell of 72 atoms whose images lie 10.9 Å apart. There, at one mean-value k-point, away from Γ, VASP relaxed eight defect structures with PBEsol, and then, with r²SCAN, the best at each charge that the defect held. A relaxation stops, often at its first step in the second functional, once it is predicted to gain under 4 meV more in the first or 8 meV in the second, and that gain is counted. One that runs out of steps may have up to 50 meV left. The size correction (after Kumagai and Oba) uses a static permittivity of 12 to 20 by axis.", "The remaining notes are on the crystal's structure and ground state.", "r²SCAN puts Cu's and Ag's filled d levels too high, so such a compound's gap is typically 0.8 to 1.5 eV too narrow, and can close."], "structure": {"cell": {"a": 13.258, "b": 5.807, "c": 11.431}, "sites": [["Ag", "4c", 0, 0.4052, 0.25], ["Ba", "8e", 0.3536, 0, 0], ["Ba", "8g", 0.1457, 0.9338, 0.25], ["Au", "4a", 0, 0, 0], ["O", "8e", 0.1538, 0, 0], ["O", "8f", 0, 0.27, 0.6089], ["O", "8g", 0.1598, 0.4022, 0.25]], "relaxed_in": "r²SCAN", "starting_structure": "a measured one from the Crystallography Open Database"}, "values": {"host_band_gap_eV": 3.94, "stable_charges": [0, -1], "further_charges_may_be_stable": true, "transition_levels": [{"charges": "0/-1", "above_valence_band_eV": 1.27, "below_conduction_band_eV": 2.67}]}, "ground_state": {"method": "r²SCAN", "program": "our DFT code", "energy_above_hull_meV_per_atom": 0, "magnetic_order": "none"}, "notes_on_the_results": {"notes": ["VASP then ran DD-RSH-CAM on two of the defect's structures and on the perfect cell, with the atoms held. Those are the states that were stable in r²SCAN or might become so, and the hybrid hasn't tested any other charge. The valence-band top is the perfect cell's highest level, moved by r²SCAN's step from its k-point to the true top, and the gap of 3.9 eV is DD-RSH-CAM's by our DFT code. These values leave out spin–orbit coupling, which hardly changes the ground state's gap. DD-RSH-CAM's share of exact exchange falls from 100% at short range to 20% at long range, which is the inverse of the crystal's electronic permittivity, and is half way between at 0.4 Å. Where a band edge is made of d levels whose shell isn't full, DD-RSH-CAM's gap can be far too wide: by 1 to 3 eV in the monoxides from MnO to NiO (Liu et al., 2020, J. Phys.: Condens. Matter 32, 015502). In our tests it is 0.7 eV too wide in TiO₂, whose shell is empty, and in LiCoO₂, whose cobalt has no moment, it is 6.5 eV where HSE06 gives 4.2.", "As the Fermi level rises through the gap, the defect's charge goes from 0 to −1. (0/−1) lies 1.27 eV above the valence-band top and 2.67 eV below the conduction-band bottom. No positive state was found to be stable in the gap (but no starting structure put a second hole into the first one's distortion).", "Counting from the valence-band top, the study from r²SCAN's energies, in HSE06's gap of 3.1 eV, has (0/−1) at 0.61 eV. That puts (0/−1) 2.45 eV below HSE06's conduction-band bottom. That study's energy at a charge of 0 isn't plain r²SCAN's, whose self-interaction tends to spread a carrier. The trapped hole's energy is taken from its orbital, as calculated in the same structure without that carrier.", "At a charge of −1, its 4 nearest O (at first 2.12 to 2.48 Å away) move by up to 0.2 Å outwards. At a charge of 0, with one unpaired electron and 90% of the atoms' spin on one O, its 4 nearest O (at first 2.12 to 2.48 Å away) move by up to 0.2 Å outwards.", "With self-interaction taken out, the study in r²SCAN traps a hole 0.61 eV from the valence-band top, at a charge of 0. Methods can differ by half an eV or more on such a carrier, even on one structure."], "on_the_method": {"known_error": "This sort of defect wasn't checked systematically, but donors' levels deeper than 0.1 eV were 0.4 eV from measured ones on average, and anion vacancies' 0.2 eV."}}, "run_times": {"this_property": ["Our DFT code, r²SCAN DFPT permittivity and Born charges with their ground state (24 atoms, 40 k-points, further k-points of its own for the field's response): 96 s on 16 vCPUs (Intel Xeon).", "Our DFT code, RPA@r²SCAN dielectric matrix at one q-point with its ground state (24 atoms, 3 k-points, 1,836 empty bands, 150 eV screening cutoff): 40 s on 16 vCPUs (AMD EPYC).", "Our DFT code, DD-RSH-CAM single point (24 atoms, 24 k-points): 2.8 min on 16 vCPUs (Intel Xeon).", "Our DFT code, DD-RSH-CAM's screened stand-in single point with band energies (24 atoms, 24 k-points, bands at 5 k-points): 4.8 min on 16 vCPUs (AMD EPYC).", "Our DFT code, r²SCAN single point (24 atoms, 24 k-points): 23 s on 4 vCPUs (AMD EPYC).", "Our DFT code, HSE06 single point with band energies (24 atoms, 24 k-points, bands at 5 k-points): 4.9 min on 16 vCPUs (AMD EPYC).", "Our DFT code, r²SCAN single point with band energies (24 atoms, 75 k-points, bands at 4 k-points): 11 s on 16 vCPUs (AMD EPYC).", "Our DFT code, r²SCAN DFPT Γ-point phonons, permittivity and Born charges with their ground state (24 atoms, 40 k-points, further k-points of its own for the field's response): 8.4 min on 16 vCPUs (Intel Xeon).", "pydefect, finite-size charge corrections, 12 runs: 2 to 5 s each on 4 vCPUs (AMD EPYC), summing to 33 s.", "Its runs, timed or not, include those on the perfect crystal, and the semilocal search for the defect's structures."]}}